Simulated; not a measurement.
{"formula": "C11H15NO4", "space_group": "P2_1", "property": "refractive index and optical absorption", "method": {"name": "r²SCAN+rVV10 by independent particles, moved to HSE06's gap, without excitons, local fields, phonons or spin–orbit coupling", "program": "dft", "known_error": "In our tests on three crystals of molecules or rare-gas atoms the refractive index was 6 to 9% too high, partly because their relaxed cells are denser than the measured ones."}, "notes": ["Local fields, which are strong in a molecule or a molecular ion, would lower the index most along its bonds, and can halve the birefringence, though they hardly changed a carbonate's.", "The onsets rest on HSE06's gap, which is too narrow in such crystals, and leave out excitons, which lower a real edge and so take back much of that error, or reverse it. In our two tests, that gap lay 0.3 and 0.4 eV above the measured edge of absorption.", "Coordinates of k are in the reciprocal axes of the conventional cell.", "The remaining notes are on the crystal's structure and ground state.", "In a crystal of molecules, the gap in r²SCAN+rVV10 was typically 35 to 45% narrower than by G₀W₀ in our tests."], "structure": {"cell": {"a": 6.641, "b": 7.67, "c": 10.57, "beta": 98.99}, "sites": [["C", "2a", 0.0221, -0.0018, 0.057], ["C", "2a", 0.0624, 0.5959, 0.739], ["C", "2a", 0.108, 0.5, 0.8525], ["C", "2a", 0.1192, 0.195, 0.281], ["C", "2a", 0.2033, 0.0935, 0.0799], ["C", "2a", 0.2015, 0.5928, 0.6408], ["C", "2a", 0.2517, 0.1911, 0.1906], ["C", "2a", 0.2959, 0.6942, 0.2683], ["C", "2a", 0.3083, 0.0529, 0.7269], ["C", "2a", 0.4079, 0.6916, 0.1544], ["C", "2a", 0.4099, 0.0441, 0.6085], ["H", "2a", 0.0159, 0.4221, 0.0299], ["H", "2a", 0.0496, 0.2788, 0.4349], ["H", "2a", 0.2005, 0.5788, 0.2709], ["H", "2a", 0.2029, 0.8112, 0.2683], ["H", "2a", 0.2086, 0.9407, 0.7301], ["H", "2a", 0.2491, 0.4268, 0.8683], ["H", "2a", 0.2173, 0.1728, 0.7259], ["H", "2a", 0.307, 0.0907, 0.0102], ["H", "2a", 0.2997, 0.6784, 0.0662], ["H", "2a", 0.2993, 0.0526, 0.5211], ["H", "2a", 0.3592, 0.6858, 0.4641], ["H", "2a", 0.3909, 0.2665, 0.2074], ["H", "2a", 0.4924, 0.8137, 0.1512], ["H", "2a", 0.4728, 0.3093, 0.6051], ["H", "2a", 0.4996, 0.9253, 0.6076], ["O", "2a", 0.1682, 0.2948, 0.3863], ["O", "2a", 0.1561, 0.6958, 0.5445], ["O", "2a", 0.3536, 0.4952, 0.6552], ["O", "2a", 0.4566, 0.0465, 0.8398], ["N", "2a", 0.4459, 0.6931, 0.3892]], "relaxed_in": "r²SCAN+rVV10", "starting_structure": "a measured one from the Crystallography Open Database"}, "values": {"refractive_index_at_long_wavelengths": 1.68, "electronic_permittivity": 2.83, "refractive_index_at_589_nm": 1.72, "refractive_index_at_589_nm_by_polarisation": {"along b": 1.65, "at 49° from a": 1.7, "at 40° from c": 1.8}, "birefringence_at_long_wavelengths": 0.136, "birefringence_at_589_nm": 0.156, "abbe_number": 26, "onset_of_direct_absorption_at_1_per_μm_eV": 4.49, "onset_above_band_gap_eV": 0.01, "onset_of_direct_absorption_at_10_per_μm_eV": 4.59, "direct_absorption_at_589_nm_per_μm": 0, "efficiency_of_an_ideal_solar_cell_0.5_μm_thick_by_direct_absorption_percent": 0.0}, "ground_state": {"method": "r²SCAN+rVV10", "program": "dft", "energy_above_hull_meV_per_atom": 163, "magnetic_order": "none"}, "notes_on_the_results": {"notes": ["Every transition is moved up by 0.81 eV, which makes the least direct gap 4.49 eV, as in HSE06. That is also its band gap, to within 0.02 eV.", "The transition across r²SCAN+rVV10's least direct gap, at the zone-boundary point k = (0.5, 0, 0), is weak: its Kane energy 2|p|²/m is 0.22 eV, as a mean over polarisations. The first transition at that point whose mean Kane energy is 1 eV or more lies 0.98 eV higher. But absorption is strong just above that gap, so the transition across the least direct gap doesn't describe the edge.", "Some polarisation reaches 1 per μm at 4.49 eV, and at 4.60 eV all of them do, a spread of 0.11 eV. The first polarisation lies along b and the last perpendicular to the ab plane, 90° apart.", "Up to 11 eV, the mean ε₂, smoothed by 0.1 eV, has 5 peaks, of which the lowest in energy and the most prominent are 3.0 at 4.7 eV, 4.0 at 5.6 eV, 2.4 at 6.5 eV and 1.3 at 8.6 eV.", "The remaining notes are on the crystal's structure and ground state.", "Its volume ends 6% smaller than in the measured structure from which it began. The calculation leaves out thermal and zero-point expansion."]}, "run_times": {"this_property": ["HSE06 single point with band energies (62 atoms, 12 k-points, bands at 6 k-points): 39 s on 16 vCPUs (Intel Xeon).", "r²SCAN+rVV10 single point with independent-particle optics (62 atoms, 36 k-points, 226 bands, k·p interpolation between the k-points): 40 s on 16 vCPUs (AMD EPYC).", "r²SCAN+rVV10 single point with independent-particle optics (62 atoms, 36 k-points, 1 k-point for the optics, 90 empty bands): 33 s on 16 vCPUs (AMD EPYC).", "Together these used 30 vCPU-minutes."]}}